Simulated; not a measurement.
{"formula": "CaAg2Au9", "space_group": "R-3m", "property": "electric field gradients and quadrupole couplings", "method": {"name": "r²SCAN", "program": "dft", "known_error": "These runs use's own PAW data, which differ from the ground state's."}, "notes": ["The gradients are for atoms at rest. Vzz is the tensor's principal value of largest size. A coupling is the size of eQVzz/h, for the isotope's tabulated quadrupole moment Q (Stone, IAEA, INDC(NDS)-0833, 2021). A site's number counts its element's sites in the structure's order.", "Spin–orbit coupling is left out, which can move the gradients at and beside Au. In our tests it moved some heavy elements' by next to nothing, and Bi's in Bi₂Se₃ by over half."], "caution": "Some of these results are doubtful; see the notes after them.", "values": {"sites": {"Ca": {"Vzz_1e21_V_per_m2": 2.39, "asymmetry": 0.0, "isotope": "43Ca", "quadrupole_coupling_size_MHz": 2.36, "highest_NQR_line_MHz": 0.506}, "Ag": {"Vzz_1e21_V_per_m2": -1.12, "asymmetry": 0.0}, "Au1": {"Vzz_1e21_V_per_m2": -23.8, "asymmetry": 0.0, "Vzz_axis": "along c", "isotope": "197Au", "quadrupole_coupling_size_MHz": 314, "highest_NQR_line_MHz": 157}, "Au2": {"Vzz_1e21_V_per_m2": -26.7, "asymmetry": 0.0, "Vzz_axis": "along c", "isotope": "197Au", "quadrupole_coupling_size_MHz": 353, "highest_NQR_line_MHz": 176}, "Au3": {"Vzz_1e21_V_per_m2": -25.5, "asymmetry": 0.53, "Vzz_axis": "at 31° to its shortest bond (to Au)", "isotope": "197Au", "quadrupole_coupling_size_MHz": 337, "highest_NQR_line_MHz": 176}}}, "structure": {"cell": {"a": 5.506, "c": 27.132}, "sites": [["Ca", "3a", 0, 0, 0], ["Ag", "6c", 0, 0, 0.152], ["Au", "3b", 0, 0, 0.5], ["Au", "6c", 0, 0, 0.3335], ["Au", "18h", 0.1646, 0.8354, 0.2476]], "relaxed_in": "r²SCAN", "starting_structure": "a calculated one from the Alexandria database"}, "ground_state": {"method": "r²SCAN", "program": "dft", "energy_above_hull_meV_per_atom": 52, "magnetic_order": "none"}, "notes_on_the_results": {"notes": ["By Löwdin's projections in the DFT code, Au1's d orbitals hold 9.77 electrons, and dxy + dx²−y² − (dxz + dyz)/2 − dz² is +0.05, with z along the axis of Vzz; Au2's d orbitals hold 9.75 electrons, and dxy + dx²−y² − (dxz + dyz)/2 − dz² is +0.03, with z along the axis of Vzz; Au3's d orbitals hold 9.75 electrons, and dxy + dx²−y² − (dxz + dyz)/2 − dz² is +0.05, with z along the axis of Vzz. These counts move charge from anions to cations, so they compare only between sites with like neighbours, and to about 0.03 electron. A positive imbalance makes Vzz more positive, but uneven p orbitals, which aren't counted, often outweigh it.", "The gradient at Au1, Au2 and Au3 is less sure than the known error says. Those of linear gold(I) were 11 to 38% too small, and those of square-planar gold(III) up to 1.9 mm/s off, most of all where the measured one is near zero.", "At Ca and Ag, a coarser mesh of k-points may change the gradient by up to a quarter, or by 0.04 × 10²¹ V/m² where it is small."]}, "run_times": {"this_property": ["r²SCAN single point with electric field gradients (12 atoms, 864 k-points): 85 s on 4 vCPUs (Intel Xeon).", "r²SCAN single point with electric field gradients on a coarser k-mesh as a check (12 atoms, 392 k-points): 23 s on 4 vCPUs (Intel Xeon).", "r²SCAN single point (12 atoms, 400 k-points): 39 s on 4 vCPUs (Intel Xeon).", "Together these used 9.8 vCPU-minutes."]}}